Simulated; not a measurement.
{"formula": "Zr5Bi", "space_group": "Cmmm", "property": "electric field gradients and quadrupole couplings", "method": {"name": "r²SCAN", "program": "dft", "known_error": "In our tests on 74 crystals, none a known magnet or with a U, 83 quadrupole couplings lay typically 10% from the measured ones, but small ones can be far off, and in four salts with nearly degenerate d orbitals Fe's Mössbauer splittings were mostly 1.6 to 3 times too large."}, "notes": ["The gradients are for atoms at rest. Vzz is the tensor's principal value of largest size. A coupling is the size of eQVzz/h, for the isotope's tabulated quadrupole moment Q (Stone, IAEA, INDC(NDS)-0833, 2021, and for Bi arXiv:2503.19488). A site's number counts its element's sites in the structure's order. The gradients are calculated with harder PAW data than usual, which can change the gradients at elements other than Bi by about a tenth.", "Spin–orbit coupling is left out, which can move the gradients at and beside Bi. In our tests it moved some heavy elements' by next to nothing, and Bi's in Bi₂Se₃ by over half.", "The gradients are those of the magnetic state, whose order, uneven filling of the orbitals or slight distortion can give a site a gradient or an asymmetry that the structure's symmetry forbids. Where it makes a site's atoms differ, the largest is given. An NQR line leaves out the hyperfine field of that order, which would split it."], "caution": "Some of these results are doubtful; see the notes after them.", "structure": {"cell": {"a": 4.455, "b": 14.46, "c": 4.344}, "sites": [["Zr", "2a", 0, 0, 0], ["Zr", "4i", 0, 0.3296, 0], ["Zr", "4j", 0, 0.17, 0.5], ["Bi", "2c", 0.5, 0, 0.5]], "relaxed_in": "r²SCAN", "starting_structure": "a calculated one from the Alexandria database"}, "values": {"sites": {"Zr1": {"Vzz_1e21_V_per_m2": -16.4, "asymmetry": 0.01, "isotope": "91Zr", "quadrupole_coupling_size_MHz": 69.8, "highest_NQR_line_MHz": 20.9}, "Zr2": {"Vzz_1e21_V_per_m2": 3.54, "asymmetry": 0.92, "isotope": "91Zr", "quadrupole_coupling_size_MHz": 15.1, "highest_NQR_line_MHz": 4.04}, "Zr3": {"Vzz_1e21_V_per_m2": 4.38, "asymmetry": 0.27, "isotope": "91Zr", "quadrupole_coupling_size_MHz": 18.7, "highest_NQR_line_MHz": 5.52}, "Bi": {"Vzz_1e21_V_per_m2": 6.17, "asymmetry": 0.04, "Vzz_axis": "along b", "isotope": "209Bi", "quadrupole_coupling_size_MHz": 63.0, "highest_NQR_line_MHz": 10.5}}}, "ground_state": {"method": "r²SCAN", "program": "dft", "energy_above_hull_meV_per_atom": 54, "magnetic_order": "ferromagnetic"}, "notes_on_the_results": {"notes": ["By Löwdin's projections, Bi's p orbital along the axis of Vzz holds 1.26 electrons, and the two across it 1.25 each on average. These counts move charge from anions to cations, so they compare only between sites with like neighbours, and to about 0.03 electron. In our tests an imbalance of under 0.2 electron followed the gradient poorly.", "At Zr1, Zr2 and Zr3, a coarser mesh of k-points may change the gradient by up to a quarter, or by 0.04 × 10²¹ V/m² where it is small.", "Where the asymmetry is near 1, Vzz's sign and axis say little.", "The remaining notes are on the crystal's structure and ground state.", "DFT often gives a metal weak moments that the real one lacks, so this one's may not be real."]}, "run_times": {"this_property": ["r²SCAN single point with electric field gradients, 2 runs (6 atoms, spin-polarised, 800 eV cutoff): 64 s (1,350 k-points) and 2.8 min (2,808 k-points) on 16 vCPUs (AMD EPYC).", "r²SCAN single point (6 atoms, 672 k-points, spin-polarised): 20 s on 16 vCPUs (AMD EPYC).", "Together these used 67 vCPU-minutes."]}}